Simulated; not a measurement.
{"formula": "BiCuSF2", "space_group": "Cmcm", "property": "dielectric response", "method": {"name": "r²SCAN perturbation theory, at 0 K", "program": "dft", "known_error": "In our tests of r²SCAN on salts of Pb or Bi, without spin–orbit coupling, the static permittivity was typically 17% from the measured one and up to 68% (12 crystals), and no electronic permittivity under 10 was compared with a measurement."}, "notes": ["Our six compounds of Cu had electronic permittivities 15 to 38% too high.", "The indices and the reflectance, at normal incidence, hold well below the gap and above the vibrations, and the polarisability is by Clausius and Mossotti's relation. A single permittivity is a mean over directions, and the single index and the reflectance follow from the mean electronic permittivity. The principal indices are listed lowest first, and the birefringence is their spread.", "Tensors have x along a and y in the plane of a and b, and a Born tensor is that of the atom at its site's listed position, with a row for each direction of the field.", "The listed frequencies are harmonic, at Γ and transverse, with each degenerate set given once. Stability away from Γ wasn't calculated.", "The remaining notes are on the crystal's structure and ground state.", "r²SCAN puts Cu's and Ag's filled d levels too high, so such a compound's gap is typically 1 to 2 eV too narrow, and can close.", "With spin–orbit coupling a gap in r²SCAN is usually too narrow, so it needn't be nearer the real one than the gap without."], "structure": {"cell": {"a": 3.864, "b": 12.629, "c": 7.251}, "sites": [["Bi", "4c", 0, 0.2607, 0.25], ["Cu", "4a", 0, 0, 0], ["S", "4c", 0, 0.913, 0.25], ["F", "8f", 0, 0.3142, 0.5604]], "relaxed_in": "r²SCAN", "starting_structure": "a calculated one from the Open Quantum Materials Database"}, "values": {"static_permittivity": 56.6, "electronic_permittivity": 5.56, "ionic_permittivity": 51.0, "refractive_index": 2.36, "principal_refractive_indices": [2.231, 2.402, 2.435], "birefringence": 0.205, "reflectance_below_the_gap": 0.163, "electronic_polarisability_Å3_per_formula_unit": 12.7, "static_permittivity_tensor": [[101, 0, 0], [0, 9.61, 0], [0, 0, 58.7]], "electronic_permittivity_tensor": [[5.77, 0, 0], [0, 5.93, 0], [0, 0, 4.98]], "born_charges_e": [{"site": "Bi", "mean": 4.63, "tensor": [[5.8, 0, 0], [0, 3.37, 0], [0, 0, 4.74]]}, {"site": "Cu", "mean": 0.22, "tensor": [[0.34, 0, 0], [0, 0.25, 0.06], [0, -0.05, 0.08]]}, {"site": "S", "mean": -1.13, "tensor": [[-1.99, 0, 0], [0, -1.35, 0], [0, 0, -0.06]]}, {"site": "F", "mean": -1.86, "tensor": [[-2.07, 0, 0], [0, -1.13, 0.81], [0, 0.24, -2.38]]}], "infrared_active_frequencies_cm-1": [34, 43, 76, 90, 102, 126, 190, 198, 203, 235, 357, 394, 453], "permittivity_that_each_adds": [21.4, 10.1, 1.94, 0.02, 10.5, 5.44, 0.42, 0.59, 0.5, 0.07, 0.11, 0.01, 0.0], "other_optical_frequencies_cm-1": [25, 66, 83, 149, 164, 189, 199, 200, 242, 245, 272, 315, 337, 397], "highest_polar_longitudinal_frequency_cm-1": 453}, "ground_state": {"method": "r²SCAN", "program": "dft", "energy_above_hull_meV_per_atom": 72, "magnetic_order": "none"}, "notes_on_the_results": {"notes": ["Of the 51.0 that the ions add to the mean permittivity, 21.4 comes from the vibration at 34 cm⁻¹ (kinetic energy 63% Cu and 32% Bi), 10.5 from that at 102 cm⁻¹ (72% F and 17% Cu) and 10.1 from that at 43 cm⁻¹ (53% Cu, 31% Bi and 11% S). The polar vibrations' mean frequency, weighted by what each adds and taken over inverse squares, is 44 cm⁻¹.", "The lowest optical vibration's kinetic energy is 96% Bi, and the highest one's 65% S and 34% Cu.", "The structure's symmetry forbids piezoelectricity."]}, "run_times": {"this_property": ["r²SCAN DFPT Γ-point phonons, permittivity and Born charges with their ground state (10 atoms, 96 k-points, further k-points of its own for the field's response): 53 s on 16 vCPUs (Intel Xeon).", "r²SCAN DFPT Γ-point phonons with their ground state (10 atoms, 400 k-points): 1.8 min on 16 vCPUs (Intel Xeon).", "Together these used 43 vCPU-minutes."]}}